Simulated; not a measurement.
{"formula": "Ba(BF4)2", "space_group": "C2/m", "property": "band gap under pressure", "method": {"name": "r²SCAN, from cells of slightly less and more volume with the shape and atoms relaxed, at 0 K", "program": "dft", "known_error": "In our tests of r²SCAN on nine mostly stiff crystals without moments, the gap's dE/d ln V was on average 1.0 eV from the measured one and its dE/dP 7 meV per GPa, though a soft crystal's error per GPa can be many times that."}, "notes": ["The remaining notes are on the crystal's structure and ground state.", "The gap of a halide in r²SCAN is typically 25 to 35% too narrow, by our tests."], "structure": {"cell": {"a": 12.536, "b": 5.024, "c": 4.749, "beta": 112.01}, "sites": [["Ba", "2a", 0, 0, 0], ["B", "4i", 0.348, 0, 0.2876], ["F", "4i", 0.2292, 0, 0.1423], ["F", "4i", 0.4003, 0, 0.0691], ["F", "8j", 0.1153, 0.2711, 0.5342]], "relaxed_in": "r²SCAN", "starting_structure": "a measured one from the Crystallography Open Database"}, "values": {"gap_slope_with_pressure_meV_per_GPa": 118, "gap_slope_with_log_volume_eV": -4.68, "least_direct_gap_slope_with_log_volume_eV": -4.34, "hydrostatic_bulk_modulus_GPa": 39.5}, "ground_state": {"method": "r²SCAN", "program": "dft", "energy_above_hull_meV_per_atom": 0, "band_gap_eV": 9.16, "magnetic_order": "none"}, "notes_on_the_results": {"notes": ["With 2% less and more volume (steps of 0.02 in ln V), and the shape and atoms relaxed, the pressure changes by +0.83 and −0.75 GPa, which is a bulk modulus of 39.5 GPa. Each 1% of volume changes a by 0.27%, b by 0.25% and c by 0.62%, and the angles too.", "The r²SCAN gap changes by +93 meV when squeezed and by −94 meV when stretched, so dE/d ln V is −4.68 eV and dE/dP is 118.4 meV per GPa.", "The least direct gap changes by +87 meV when squeezed and by −87 meV when stretched, so its dE/d ln V is −4.34 eV and its dE/dP is 109.8 meV per GPa."]}, "run_times": {"this_property": ["r²SCAN relaxation in a fixed cell, 9 runs (11 atoms, 256 k-points): from 6 s (2 steps) to 45 s (6 steps) on 16 vCPUs, summing to 3.8 min.", "r²SCAN single point with band energies, 3 runs (11 atoms): from 6 s (75 k-points, bands at 63 k-points) to 6 s (64 k-points, bands at 62 k-points) on 4 vCPUs (AMD EPYC), summing to 18 s.", "Together these used 61 vCPU-minutes."]}}